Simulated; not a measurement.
{"formula": "Mg2CuGa8", "space_group": "P4/mmm", "property": "Bader charges", "method": {"name": "r²SCAN, with Bader's analysis of the density", "program": "our DFT code", "known_error": "In our tests on over 100 crystals, our DFT code's and VASP's mean charges of an element differed by 0.01 e in the median, and by about 0.3 e at most, in perchlorates, where our DFT code's match a calculation with all the electrons."}, "notes": ["Sites are numbered by element in the order of the structure's list, and are given only where an element's atoms differ by 0.05 e or more.", "A Bader charge is not an oxidation state: in a salt it's usually smaller, and in an alloy it also counts how the atoms share the space.", "Our own script averages the atoms' charges, and gives any maximum of the density on a bond between two like atoms of a non-metal or metalloid to those atoms.", "Electrons between the atoms, as in an electride, count as an atom's unless the density has a maximum there."], "values": {"mean_charges_e": {"Mg": 1.59, "Cu": -0.37, "Ga": -0.35}, "charges_of_unlike_sites_e": {"Ga1": -0.54, "Ga2": -0.54, "Ga3": -0.16}, "mean_basin_volumes_Å3": {"Mg": 6.2, "Cu": 14.3, "Ga": 20.5}}, "structure": {"cell": {"a": 4.182, "c": 10.903}, "sites": [["Mg", "2g", 0, 0, 0.3154], ["Cu", "1a", 0, 0, 0], ["Ga", "2e", 0, 0.5, 0.5], ["Ga", "2h", 0.5, 0.5, 0.3038], ["Ga", "4i", 0, 0.5, 0.1286]], "relaxed_in": "r²SCAN", "starting_structure": "a calculated one from the Alexandria database"}, "ground_state": {"method": "r²SCAN", "program": "our DFT code", "energy_above_hull_meV_per_atom": 82, "magnetic_order": "none"}, "run_times": {"this_property": ["Our DFT code, r²SCAN single point with Bader charges (11 atoms, 432 k-points): 28 s on 4 vCPUs (AMD EPYC)."]}}